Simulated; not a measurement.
{"formula": "BiSbTeSe2", "space_group": "R3m", "property": "piezoelectric response", "method": {"name": "r²SCAN+rVV10, from the Berry phases and stresses of strained cells, the Born charges and the vibrations at Γ, at 0 K, with the response to a field in r²SCAN", "program": "dft", "known_error": "In our tests of r²SCAN on three crystals like wurtzite, d₃₃ was 2 to 20% from the measured one, and a soft crystal's coefficients, or those whose electrons' and atoms' parts largely cancel, can be much further off."}, "notes": ["The coefficients are the independent ones of one domain, in Voigt's notation, with x along a and y in the plane of a and b. e is for a held strain, and d for a free crystal. Both change sign in the inverted crystal.", "The remaining notes are on the crystal's structure and ground state.", "Without spin–orbit coupling, the gap in r²SCAN+rVV10 of a compound of Pb, Bi or Po can be far wider than the real one, as it is in PbTe and Bi₂Te₃.", "With spin–orbit coupling a gap in r²SCAN+rVV10 is usually too narrow, so it needn't be nearer the real one than the gap without."], "caution": "Some of these results are doubtful; see the notes after them.", "values": {"largest_longitudinal_e_C_per_m2": 0.66, "largest_longitudinal_d_pC_per_N": 20.4, "largest_shear_d_pC_per_N": 35.3, "size_of_hydrostatic_d_pC_per_N": 16.0, "largest_longitudinal_g_mV_m_per_N": 112, "largest_thickness_coupling_k2_percent": 6.3, "largest_shear_thickness_coupling_k2_percent": 1.8, "largest_clamped_film_e31f_C_per_m2": 0.59, "largest_harvesting_figure_GPa": 0.41, "e_C_per_m2": {"e15": 0.4, "e22": -0.22, "e31": 0.17, "e33": 0.64}, "d_pC_per_N": {"d15": 31.1, "d22": -8.3, "d31": -2.0, "d33": 20.0}, "elastic_constants_GPa": {"C11": 84.7, "C12": 23.0, "C13": 19.5, "C33": 35.7, "C44": 17.9, "C14": -9.3}}, "structure": {"cell": {"a": 4.174, "c": 29.811}, "sites": [["Bi", "3a", 0, 0, 0], ["Sb", "3a", 0, 0, 0.2084], ["Te", "3a", 0, 0, 0.817], ["Se", "3a", 0, 0, 0.3854], ["Se", "3a", 0, 0, 0.6035]], "relaxed_in": "r²SCAN+rVV10", "starting_structure": "a calculated one, made by putting other elements into a structure from the Materials Project or the Crystallography Open Database and relaxing it with the learned potential PET-OMat"}, "ground_state": {"method": "r²SCAN+rVV10", "program": "dft", "energy_above_hull_meV_per_atom": 0, "magnetic_order": "none"}, "notes_on_the_results": {"notes": ["The longitudinal e is largest in size along (x, y, z) = (0.00, −0.60, 0.80), at +0.66 C/m². Of that, +0.07 comes from the electrons with the atoms held, and +0.59 from the atoms' shifts, to which the vibration at 75 cm⁻¹ (54% Se, 25% Sb and 17% Bi, by kinetic energy) gives +0.31.", "A plate's most nearly longitudinal thickness vibration has a coupling k² of up to 6.3%, with the plate's normal along c. Along it, the static permittivity with the cell held is 18.9, and the stiffness against stretching is 36 GPa. A shear thickness vibration's k² is up to 1.8%, with the normal along (x, y, z) = (0.00, 0.52, 0.85). Its motion is along (x, y, z) = (0.00, −0.59, 0.81), with an e of 0.35 C/m² in size and a stiffness at zero field of 17.3 GPa. The static permittivity along that normal is 42.2.", "In a film that its substrate holds in the plane, the transverse coefficient e₃₁,f, which is the charge on its faces for a stretch in the plane, is up to 0.59 C/m² in size, with the film's normal along (x, y, z) = (0.00, −0.99, 0.14). With that normal, e₃₁,f is −0.59 C/m² for a stretch along (x, y, z) = (1.00, 0.00, 0.00), against −0.12 for one across that. Of the −0.59, −0.22 comes from the electrons with the atoms held, and −0.37 from the atoms' shifts, to which the vibration at 75 cm⁻¹ (54% Se, 25% Sb and 17% Bi, by kinetic energy) gives −0.39. The harvesting figure e₃₁,f²/ε is up to 0.41 GPa, with the normal along (x, y, z) = (0.00, −0.61, 0.79), where e₃₁,f is 0.43 C/m² in size and the film's relative permittivity is 52.5.", "In size, the largest longitudinal d is 20.4 pC/N, along (x, y, z) = (0.00, −0.62, 0.79). The largest voltage coefficient g of a plate with electrodes on its faces, which is d over the free crystal's permittivity, both along its normal, is 112 mV m/N, along c. The largest shear coefficient of any cut is 35.3 pC/N in size, with the field along a, and the shear in a plane that contains the field. The hydrostatic coefficient, which is the polarisation that an equal pressure on all sides gives, is 16.0 pC/N in size. For a field along the polar axis, in whichever sense gives the larger result, the least of the three principal strain coefficients is −2.0 pC/N.", "A run warned that its k-mesh is coarse for the Berry phase, since the states at two neighbouring points overlap by only 0.70. So e and the figures that follow from it may be off, by an amount that we haven't tested.", "Spin–orbit coupling closes the gap in r²SCAN+rVV10, so these values, which leave it out, may be far off."]}, "run_times": {"this_property": ["r²SCAN+rVV10 finite-difference Γ-point phonons with their ground state (5 atoms, 338 k-points): 49 s on 16 vCPUs (Intel Xeon).", "r²SCAN DFPT permittivity and Born charges with their ground state (5 atoms, 338 k-points, 1,352-point k-mesh for the density and further k-points of its own for the field's response): 99 s on 16 vCPUs (Intel Xeon).", "r²SCAN+rVV10 single point with Berry-phase polarisation, 5 runs (5 atoms, 11×11×11 k-mesh): 55 s to 1.9 min each on 4 vCPUs (Intel Xeon), summing to 6.9 min.", "Together these used 67 vCPU-minutes."]}}